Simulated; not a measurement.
{"formula": "Na2FeInO4", "space_group": "P2/m", "property": "refractive index and optical absorption", "method": {"name": "r²SCAN+U by independent particles, moved to HSE06's gap, without excitons, local fields, phonons or spin–orbit coupling", "program": "dft", "known_error": "We have no test on magnets, and in our tests on 54 other crystals with direct gaps over 1.2 eV, it missed the refractive index measured below the gap by 3% on average."}, "notes": ["In a magnet one shift for all transitions is crude, and those within an ion's own shell, which colour many such crystals, are missing.", "Spin–orbit coupling, which is left out, may change the gap and this spectrum.", "The onsets share the error of HSE06's gap. In our tests on 44 magnetic insulators of 3d metals, HSE06 missed the measured gap, mostly an edge of absorption, by 0.7 eV on average, and was usually too wide.", "The remaining notes are on the crystal's structure and ground state.", "In our tests on oxides, the gap in r²SCAN with a U missed measured ones by 0.5 eV on average, and was about as often too wide as too narrow.", "r²SCAN+U can choose the wrong magnetic order, or give one to a crystal that really has none."], "caution": "The crystal's structure or ground state is in some doubt; see the notes after the results.", "values": {"refractive_index_at_long_wavelengths": 1.93, "electronic_permittivity": 3.72, "refractive_index_at_589_nm": 1.99, "refractive_index_at_589_nm_by_polarisation": {"perpendicular to the ab plane": 1.88, "along a": 2.03, "along b": 2.05}, "birefringence_at_long_wavelengths": 0.139, "birefringence_at_589_nm": 0.166, "abbe_number": 20, "onset_of_direct_absorption_at_1_per_μm_eV": 3.72, "onset_above_band_gap_eV": 0.5, "onset_of_direct_absorption_at_10_per_μm_eV": 4.25, "direct_absorption_at_589_nm_per_μm": 0, "efficiency_of_an_ideal_solar_cell_0.5_μm_thick_by_direct_absorption_percent": 0.5}, "structure": {"cell": {"a": 5.449, "b": 3.137, "c": 5.69, "beta": 108.66}, "sites": [["Na", "1a", 0, 0, 0], ["Na", "1e", 0.5, 0.5, 0], ["Fe", "1f", 0, 0.5, 0.5], ["In", "1g", 0.5, 0, 0.5], ["O", "2m", 0.2227, 0, 0.7061], ["O", "2n", 0.2488, 0.5, 0.2898]], "relaxed_in": "r²SCAN+U (U = 2.5 eV on Fe)", "starting_structure": "a calculated one from the Alexandria database"}, "ground_state": {"method": "r²SCAN+U", "program": "dft", "energy_above_hull_meV_per_atom": 26, "magnetic_order": "antiferromagnetic"}, "notes_on_the_results": {"notes": ["Every transition is moved up by 0.98 eV, which makes the least direct gap 3.25 eV, as in HSE06. The band gap in HSE06 is 3.22 eV, and without phonons nothing is absorbed between the two.", "The transition across r²SCAN+U's least direct gap is forbidden or nearly so: its Kane energy 2|p|²/m is under 0.01 eV. The first transition at that point whose mean Kane energy is 1 eV or more lies 2.40 eV higher.", "Direct absorption that is under 1 per μm, but can still matter in a thick piece, begins at the least direct gap of 3.25 eV.", "Some polarisation reaches 1 per μm at 3.70 eV, and at 4.00 eV all of them do, a spread of 0.30 eV. The first polarisation lies along b and the last at 4° from c, 90° apart.", "Up to 10 eV, the mean ε₂, smoothed by 0.1 eV, has peaks of 2.4 at 4.4 eV, 4.1 at 5.8 eV and 3.6 at 6.5 eV.", "The remaining notes are on the crystal's structure and ground state.", "In rougher runs, whose k-points may differ, another magnetic order lies only 3.0 meV per Fe above the one that is given, and has a gap in r²SCAN+U that is about 0.4 eV wider."]}, "run_times": {"this_property": ["HSE06 single point with band energies (16 atoms, 48 k-points, bands at 7 k-points, spin-polarised): 76 s on 16 vCPUs (Intel Xeon).", "r²SCAN+U single point with independent-particle optics (16 atoms, 192 k-points, 96-point k-mesh for the optics, 124 bands, k·p interpolation between the k-points, spin-polarised): 69 s on 16 vCPUs (Intel Xeon).", "r²SCAN+U single point with independent-particle optics (16 atoms, 192 k-points, 1 k-point for the optics, 33 empty bands, spin-polarised): 31 s on 16 vCPUs (Intel Xeon).", "Together these used 47 vCPU-minutes."]}}